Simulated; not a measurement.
{"material": "Os on α-Ga₂O₃(0001)", "family": "contacts to zinc oxide and gallium oxide", "design": {"semiconductor": "alpha-Ga2O3", "face": "(0001)", "contact": "Os"}, "name": "Os on α-Ga₂O₃(0001)", "semiconductor": "alpha-Ga2O3", "semiconductor_face": "(0001)", "contact": "Os", "contact_structure": "hcp", "contact_space_group": "P6_3/mmc", "spin": "none, so any magnetic order is left out", "terminating_element": null, "segregated_element": null, "method": "Periodic cells of alternating semiconductor and contact, each with two interfaces and its own orientation of the contact, which takes the strain. The learned potential PET-MAD chose each cell's endings and arrangement. Our DFT code then relaxed all but the semiconductor's middle in r²SCAN (PAW, 480 eV). A barrier joins r²SCAN's Fermi level to the bulk's HSE06 band edges through the electrostatic potential in that middle, with spin–orbit coupling in the valence edge. It and the interface energy are means of the cell's two interfaces. The interface energy is against the bulk semiconductor and the strained contact, whose strain energy is the learned potential's, at the chemical potentials given, which are in the middle of any range that is left free, and against the pure element for any added atoms. That with no reservoir has each cell at the potentials that favour it least, of those that the two crystals allow. A relaxation has settled once its forces are under 0.12 eV/Å and the next step promises under 0.03 eV, or once they are under 0.35 eV/Å and two steps have gained under 0.03 eV.", "check_against_measurements": {"summary": "This method failed its comparison with measurements on such contacts. Against published electron barriers of 28 contacts on ZnO and β-Ga₂O₃, it was 0.57 eV off (root mean square), and 0.28 eV too low on average. The difference between two contacts was 0.75 eV off, which is worse than the 0.25 eV of predicting none, as it makes barriers vary with the metal far more than measured ones do. Compounds and interface energies are unchecked. That comparison came before the search was made to favour stoichiometric faces, and a rerun of most of its cases was still worse than predicting none. The calculated gaps of ZnO and β-Ga₂O₃ are only 2.50 and 4.19 eV, against a measured 3.35 (as quoted in Allen's thesis, University of Canterbury, 2008) and 4.88 (as quoted by Mock et al., Physical Review B 96, 245205, 2017), so hole barriers are probably too low. So these values are this method's, and aren't known to be a real contact's.", "properties": {}}, "notes": ["with one cell, the barrier is that of the arrangement found, and another search could give a different one", "every interface is clean and at 0 K; the search lets the outer 3 to 4 Å of each crystal mix, which for a reactive metal can take up most or all of the contact, as that may be only 11 Å thick", "the search is short and can miss the lowest arrangement, and the barriers have no image lowering or band bending", "the k-mesh is shifted to leave out the zone's centre, so states at a band's very edge aren't sampled; a negative barrier means that the Fermi level lies in the band, and its size is rough", "VASP supplied the band edges' small steps from the k-mesh to the true extrema, and the spin–orbit shift", "in choosing the cells, any more or less O than a stoichiometric face has was priced at whichever end of the semiconductor's range of chemical potentials favours it least"], "electron_barrier_eV": 0.42, "hole_barrier_eV": 4.21, "hse06_band_gap_eV": 4.62, "interface_energy_J_per_m2": 2.65, "interface_energy_with_no_reservoir_J_per_m2": 2.65, "values_are": "means over the cells", "cells_without_a_result": 0, "barrier_standard_error_eV": 0.27, "barrier_standard_error_is": "from the 0.27 eV by which such a contact's cells usually scatter", "chemical_potentials_against_the_elements_eV": {"Ga": -2.59, "O": -1.72, "Os": 0.0}, "cells": [{"contact_face": "(0001)", "contact_strains_percent": [5.1, 5.1], "area_angstrom2": 43.0, "formula": "Ga40O60Os48", "electron_barrier_eV": 0.42, "hole_barrier_eV": 4.21, "interface_energy_J_per_m2": 2.65, "k_mesh": [6, 4, 1], "largest_force_eV_per_angstrom": 0.116, "relaxation_settled": true, "thickest_mixed_layer_angstrom": 0.0, "contact_atoms": 48, "contact_atoms_over_3.6_angstrom_from_the_semiconductors": 36, "structure_from_the_learned_potential": {"lattice_angstrom": [[4.984, 0.0, 0.0], [0.0, 8.633, 0.0], [1.654, 0.007, 39.577]], "species": ["Os", "Os", "Os", "Os", "Os", "Os", "Os", "Os", "Os", "Os", "Os", "Os", "Ga", "Ga", "O", "O", "O", "O", "O", "O", "Ga", "Ga", "Ga", "Ga", "O", "O", "O", "O", "O", "O", "Ga", "Ga", "Ga", "Ga", "O", "O", "O", "O", "O", "O", "Ga", "Ga", "Ga", "Ga", "O", "O", "O", "O", "O", "O", "Ga", "Ga", "Ga", "Ga", "O", "O", "O", "O", "O", "O", "Ga", "Ga", "Ga", "Ga", "O", "O", "O", "O", "O", "O", "Ga", "Ga", "Ga", "Ga", "O", "O", "O", "O", "O", "O", "Ga", "Ga", "Ga", "Ga", "O", "O", "O", "O", "O", "O", "Ga", "Ga", "Ga", "Ga", "O", "O", "O", "O", "O", "O", "Ga", "Ga", "Ga", "Ga", "O", "O", "O", "O", "O", "O", "Ga", "Ga", "Os", "Os", "Os", "Os", "Os", "Os", "Os", "Os", "Os", "Os", "Os", "Os", "Os", "Os", "Os", "Os", "Os", "Os", "Os", "Os", "Os", "Os", "Os", "Os", "Os", "Os", "Os", "Os", "Os", "Os", "Os", "Os", "Os", "Os", "Os", "Os"], "cartesian_positions_angstrom": [[4.988, 2.876, -15.626], [2.496, 7.193, -15.626], [2.494, 1.436, -15.618], [4.987, 5.753, -15.618], [4.986, -0.001, -15.579], [2.494, 4.315, -15.579], [0.885, 1.545, -13.563], [3.377, 5.861, -13.563], [3.207, 8.623, -13.563], [0.9, 7.094, -13.564], [3.392, 2.778, -13.564], [0.715, 4.307, -13.563], [0.001, 8.631, -11.721], [2.493, 4.315, -11.721], [0.941, 7.104, -11.27], [3.433, 2.787, -11.27], [3.346, 5.894, -11.269], [0.854, 1.577, -11.269], [3.192, 8.58, -11.268], [0.7, 4.264, -11.268], [0.001, 5.754, -10.291], [2.493, 1.438, -10.291], [2.492, 7.193, -9.941], [0.0, 2.876, -9.942], [1.718, 2.772, -9.023], [4.217, 4.416, -9.023], [1.545, 5.757, -9.024], [4.21, 7.088, -9.022], [4.037, 1.44, -9.025], [1.725, 0.1, -9.023], [2.493, 4.315, -8.128], [0.001, 8.632, -8.128], [2.493, 1.438, -7.519], [-0.0, 5.755, -7.519], [0.98, 4.313, -6.756], [3.252, 3.007, -6.757], [3.472, -0.004, -6.757], [3.246, 5.628, -6.756], [0.76, 7.324, -6.757], [0.755, 1.311, -6.756], [0.001, 2.877, -5.898], [2.492, 7.194, -5.898], [4.984, -0.0, -5.288], [2.493, 4.316, -5.287], [1.741, 8.508, -4.508], [4.222, 1.57, -4.508], [1.514, 2.872, -4.508], [4.234, 4.191, -4.509], [1.73, 5.886, -4.508], [4.007, 7.188, -4.509], [2.492, 1.439, -3.657], [0.0, 5.755, -3.657], [0.0, 2.878, -3.064], [2.492, 7.194, -3.064], [0.757, 4.445, -2.24], [3.249, 2.75, -2.24], [0.979, 1.439, -2.24], [3.249, 0.128, -2.24], [0.757, 7.066, -2.24], [3.471, 5.755, -2.24], [2.492, 4.316, -1.417], [0.0, 0.0, -1.417], [2.492, 1.439, -0.823], [0.0, 5.755, -0.823], [4.228, 1.311, 0.0], [1.736, 3.006, 0.0], [4.005, 4.316, 0.0], [1.736, 5.627, 0.0], [4.228, 7.322, 0.0], [1.513, 8.633, 0.0], [0.0, 2.878, 0.823], [2.492, 7.194, 0.823], [2.492, 4.316, 1.417], [4.984, 8.633, 1.417], [3.249, 5.884, 2.24], [0.757, 4.188, 2.24], [3.471, 2.878, 2.24], [0.757, 1.567, 2.24], [3.249, 8.505, 2.24], [0.979, 7.194, 2.24], [0.0, 5.755, 3.064], [2.492, 1.439, 3.064], [0.0, 2.878, 3.657], [2.492, 7.194, 3.657], [1.734, 2.748, 4.51], [4.23, 4.444, 4.511], [1.514, 5.757, 4.51], [4.226, 7.065, 4.51], [1.738, 0.128, 4.511], [4.006, 1.441, 4.511], [2.492, 4.317, 5.283], [4.985, 8.633, 5.282], [0.001, 5.756, 5.892], [2.492, 1.44, 5.892], [3.443, 8.628, 6.775], [3.27, 2.985, 6.775], [3.26, 5.655, 6.777], [0.778, 7.301, 6.776], [0.767, 1.339, 6.776], [0.95, 4.31, 6.775], [2.493, 7.194, 7.704], [0.001, 2.878, 7.705], [2.493, 4.317, 8.052], [4.986, 8.633, 8.052], [1.793, 5.808, 9.021], [4.285, 1.491, 9.02], [1.553, 2.965, 9.022], [4.045, 7.282, 9.022], [4.133, 4.18, 9.024], [1.641, 8.496, 9.024], [2.494, 1.44, 9.485], [0.002, 5.757, 9.485], [4.272, 1.449, 11.327], [1.779, 5.765, 11.327], [4.096, 4.214, 11.329], [4.084, 7.295, 11.328], [1.604, 8.531, 11.329], [1.592, 2.979, 11.328], [4.98, 5.758, 13.347], [2.488, 1.441, 13.347], [4.981, 0.003, 13.383], [2.489, 4.32, 13.383], [2.487, 7.198, 13.39], [4.98, 2.881, 13.39], [1.662, 0.014, 15.502], [4.156, 7.19, 15.502], [1.664, 2.873, 15.502], [4.139, 1.442, 15.502], [1.647, 5.758, 15.502], [4.154, 4.33, 15.502], [-0.006, 0.004, 17.613], [2.488, 7.197, 17.612], [-0.004, 2.88, 17.612], [2.488, 1.444, 17.619], [-0.004, 5.76, 17.619], [2.486, 4.32, 17.613], [1.656, 0.003, 19.724], [4.148, 7.2, 19.73], [1.656, 2.883, 19.73], [4.15, 1.444, 19.73], [1.658, 5.76, 19.73], [4.148, 4.32, 19.724], [0.006, 0.006, 21.841], [2.48, 7.208, 21.842], [-0.012, 2.891, 21.842], [2.482, 1.433, 21.841], [-0.01, 5.749, 21.841], [2.498, 4.322, 21.841]]}, "structure_relaxed_in_r2scan": {"lattice_angstrom": [[4.984, 0.0, 0.0], [0.0, 8.633, 0.0], [1.671, 0.004, 39.49]], "species": ["Os", "Os", "Os", "Os", "Os", "Os", "Os", "Os", "Os", "Os", "Os", "Os", "Ga", "Ga", "O", "O", "O", "O", "O", "O", "Ga", "Ga", "Ga", "Ga", "O", "O", "O", "O", "O", "O", "Ga", "Ga", "Ga", "Ga", "O", "O", "O", "O", "O", "O", "Ga", "Ga", "Ga", "Ga", "O", "O", "O", "O", "O", "O", "Ga", "Ga", "Ga", "Ga", "O", "O", "O", "O", "O", "O", "Ga", "Ga", "Ga", "Ga", "O", "O", "O", "O", "O", "O", "Ga", "Ga", "Ga", "Ga", "O", "O", "O", "O", "O", "O", "Ga", "Ga", "Ga", "Ga", "O", "O", "O", "O", "O", "O", "Ga", "Ga", "Ga", "Ga", "O", "O", "O", "O", "O", "O", "Ga", "Ga", "Ga", "Ga", "O", "O", "O", "O", "O", "O", "Ga", "Ga", "Os", "Os", "Os", "Os", "Os", "Os", "Os", "Os", "Os", "Os", "Os", "Os", "Os", "Os", "Os", "Os", "Os", "Os", "Os", "Os", "Os", "Os", "Os", "Os", "Os", "Os", "Os", "Os", "Os", "Os", "Os", "Os", "Os", "Os", "Os", "Os"], "cartesian_positions_angstrom": [[4.97, 2.882, -15.613], [2.478, 7.198, -15.613], [2.482, 1.435, -15.609], [4.974, 5.751, -15.609], [4.977, -0.004, -15.578], [2.484, 4.313, -15.578], [0.889, 1.564, -13.579], [3.381, 5.881, -13.578], [3.191, 8.627, -13.578], [0.896, 7.069, -13.577], [3.389, 2.752, -13.577], [0.699, 4.31, -13.578], [0.007, 8.633, -11.765], [2.499, 4.316, -11.765], [0.939, 7.114, -11.228], [3.431, 2.797, -11.228], [3.343, 5.885, -11.227], [0.851, 1.569, -11.227], [3.207, 8.582, -11.231], [0.716, 4.265, -11.23], [0.004, 5.754, -10.294], [2.496, 1.438, -10.294], [2.496, 7.193, -9.974], [0.004, 2.877, -9.974], [1.713, 2.765, -8.981], [4.232, 4.414, -8.981], [1.543, 5.768, -8.982], [4.203, 7.08, -8.98], [4.034, 1.453, -8.98], [1.739, 0.097, -8.981], [2.496, 4.316, -8.152], [0.002, 8.632, -8.153], [2.494, 1.439, -7.542], [0.003, 5.756, -7.542], [0.982, 4.32, -6.726], [3.246, 3.004, -6.726], [3.474, 0.005, -6.726], [3.255, 5.623, -6.726], [0.755, 7.323, -6.726], [0.761, 1.305, -6.725], [0.002, 2.877, -5.914], [2.494, 7.194, -5.914], [4.985, -0.0, -5.307], [2.493, 4.317, -5.308], [1.737, 8.503, -4.483], [4.228, 1.569, -4.483], [1.512, 2.877, -4.483], [4.23, 4.187, -4.483], [1.737, 5.886, -4.483], [4.004, 7.193, -4.483], [2.492, 1.439, -3.657], [0.0, 5.755, -3.657], [0.0, 2.878, -3.064], [2.492, 7.194, -3.064], [0.757, 4.445, -2.24], [3.249, 2.75, -2.24], [0.979, 1.439, -2.24], [3.249, 0.128, -2.24], [0.757, 7.066, -2.24], [3.471, 5.755, -2.24], [2.492, 4.316, -1.417], [0.0, 0.0, -1.417], [2.492, 1.439, -0.823], [0.0, 5.755, -0.823], [4.228, 1.311, 0.0], [1.736, 3.006, 0.0], [4.005, 4.316, 0.0], [1.736, 5.627, 0.0], [4.228, 7.322, 0.0], [1.513, 8.633, 0.0], [0.0, 2.878, 0.823], [2.492, 7.194, 0.823], [2.492, 4.316, 1.417], [4.984, 8.633, 1.417], [3.249, 5.884, 2.24], [0.757, 4.188, 2.24], [3.471, 2.878, 2.24], [0.757, 1.567, 2.24], [3.249, 8.505, 2.24], [0.979, 7.194, 2.24], [0.0, 5.755, 3.064], [2.492, 1.439, 3.064], [0.0, 2.878, 3.657], [2.492, 7.194, 3.657], [1.739, 2.752, 4.479], [4.223, 4.448, 4.479], [1.512, 5.752, 4.479], [4.231, 7.068, 4.48], [1.73, 0.131, 4.479], [4.004, 1.435, 4.479], [2.49, 4.317, 5.299], [4.982, 8.634, 5.298], [-0.003, 5.756, 5.91], [2.489, 1.44, 5.91], [3.443, 8.619, 6.741], [3.271, 2.993, 6.74], [3.245, 5.657, 6.742], [0.779, 7.309, 6.74], [0.753, 1.34, 6.742], [0.95, 4.302, 6.741], [2.487, 7.195, 7.736], [-0.005, 2.879, 7.736], [2.486, 4.318, 8.055], [4.979, 8.635, 8.055], [1.775, 5.806, 8.995], [4.267, 1.489, 8.995], [1.552, 2.959, 8.993], [4.044, 7.276, 8.993], [4.131, 4.188, 8.992], [1.639, 8.504, 8.992], [2.484, 1.44, 9.529], [-0.009, 5.756, 9.529], [4.281, 1.446, 11.348], [1.789, 5.762, 11.348], [4.09, 4.192, 11.349], [4.083, 7.319, 11.348], [1.598, 8.508, 11.349], [1.591, 3.002, 11.348], [4.985, 5.76, 13.351], [2.493, 1.443, 13.351], [4.988, 0.005, 13.381], [2.495, 4.321, 13.381], [2.499, 7.192, 13.386], [4.991, 2.875, 13.386], [1.662, 0.01, 15.47], [4.158, 7.192, 15.475], [1.666, 2.876, 15.475], [4.142, 1.439, 15.474], [1.65, 5.756, 15.474], [4.154, 4.327, 15.47], [0.01, 0.003, 17.586], [2.5, 7.197, 17.585], [0.008, 2.881, 17.585], [2.499, 1.441, 17.59], [0.007, 5.757, 17.59], [2.502, 4.319, 17.586], [1.655, 0.004, 19.676], [4.146, 7.197, 19.682], [1.654, 2.881, 19.682], [4.144, 1.442, 19.68], [1.652, 5.759, 19.68], [4.147, 4.32, 19.676], [0.013, 0.005, 21.792], [2.488, 7.202, 21.791], [-0.004, 2.886, 21.791], [2.492, 1.434, 21.796], [0.0, 5.75, 21.796], [2.505, 4.322, 21.792]]}}], "run_times": ["structure search with the learned potential PET-MAD (148 atoms): 635 s on 16 vCPUs (AMD EPYC).", "r²SCAN relaxation in our DFT code (148 atoms): 253 s on 16 vCPUs (Intel Xeon).", "r²SCAN single point in our DFT code (148 atoms): 998 s on 16 vCPUs (AMD EPYC)."]}